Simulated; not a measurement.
{"formula": "V4Al23", "space_group": "P6_3/mmc", "property": "phonon spectrum", "method": {"name": "harmonic phonons by finite displacements in r²SCAN", "program": "The DFT code for the forces and phonopy 4.13 for the interpolation, with our own scripts for the force constants and sums", "known_error": "In our tests on crystals that r²SCAN makes metals without moments, the entropy at 298 K was typically 2% from the measured one and at worst 13% too low (13 crystals), the highest optical frequency at Γ, without any longitudinal shift, typically 4% and at worst 14% (14), and the zone's boundary wasn't tested."}, "notes": ["The force constants are from frozen waves at 4 distinct wavevectors, on a superlattice that is at least 15 Å across. The softest waves were calculated again with more k-points.", "The electrons are smeared by 0.15 eV, which weakens any anomaly that comes from the Fermi surface.", "The sums over the modes are given whether or not the crystal survives to each temperature, and leave out anharmonicity, thermal expansion and the electrons' part.", "The k-points can move a metal's low modes far: in our tests a denser mesh raised one by half in one metal, and made a large imaginary one real in another.", "An instability that the Fermi surface causes between the calculated wavevectors could be missed, as could a weak one to a uniform strain.", "The Debye temperature is that of a Debye spectrum with the same mean frequency, and can lie far from the usual one, which rests on the sound waves.", "The dispersion's lines are in the reciprocal axes of the conventional cell, and run from Γ up to the wave that doubles the primitive cell. A point with * is interpolated, which is least sure for the lowest branches, and can make a real mode imaginary. Only the lowest and the highest modes are listed, and … stands for the rest."], "structure": {"cell": {"a": 7.622, "c": 16.919}, "sites": [["V", "2a", 0, 0, 0], ["V", "6h", 0.2197, 0.4394, 0.25], ["Al", "4f", "1/3", "2/3", 0.1151], ["Al", "6h", 0.874, 0.748, 0.25], ["Al", "12k", 0.1249, 0.2498, 0.1167], ["Al", "12k", 0.2102, 0.4204, 0.5297], ["Al", "12k", 0.459, 0.918, 0.6662]], "relaxed_in": "r²SCAN", "starting_structure": "a calculated one from the Materials Project"}, "values": {"has_imaginary_modes": false, "highest_frequency_cm-1": 427, "optical_frequencies_at_gamma_cm-1": [74, 74, 97, 99, 101, 101, 132, 136, 136, 146, 146, 146, 146, 154, 154, 163, 163, 164, 164, 166, 166, 167, 168, 168, 168, 171, 171, 172, 178, 189, 189, 192, 194, 194, 194, 197, 198, 198, 198, 201, 201, 203, 203, 210, 210, 212, 212, 212, 213, 213, 213, 214, 215, 217, 217, 217, 222, 224, 224, 226, 226, 227, 227, 228, 228, 235, 235, 238, 238, 241, 241, 244, 244, 245, 247, 249, 249, 250, 250, 250, 254, 254, 255, 255, 256, 257, 257, 258, 258, 263, 263, 267, 267, 267, 267, 268, 268, 270, 270, 270, 271, 272, 274, 276, 276, 277, 278, 283, 283, 286, 294, 294, 297, 300, 300, 303, 304, 304, 310, 310, 311, 311, 313, 313, 314, 314, 315, 315, 318, 318, 319, 324, 324, 329, 330, 330, 330, 338, 344, 345, 347, 358, 358, 370, 370, 384, 384, 385, 396, 396, 397, 401, 401, 414, 422, 426, 426, 427, 427], "frequencies_at_zone_boundary_cm-1": {"A": [42, 42, 42, 42, 78, 78, 98, 98, 122, 122, 122, 122, 146, 146, 146, 146, 159, 159, 159, 159, 166, 166, 166, 166, 169, 169, 169, 169, 169, 169, 182, 182, 192, 192, 192, 192, 196, 196, 202, 202, 202, 202, 203, 203, 203, 203, 203, 203, 208, 208, 212, 212, 214, 214, 214, 214, 218, 218, 218, 218, 221, 221, 228, 228, 228, 228, 230, 230, 236, 236, 236, 236, 240, 240, 244, 244, 244, 244, 248, 248, 248, 248, 252, 252, 256, 256, 256, 256, 259, 259, 259, 259, 261, 261, 262, 262, 262, 262, 266, 266, 272, 272, 272, 272, 273, 273, 276, 276, 276, 276, 283, 283, 295, 295, 297, 297, 297, 297, 307, 307, 307, 307, 310, 310, 310, 310, 311, 311, 316, 316, 316, 316, 318, 318, 328, 328, 328, 328, 335, 335, 337, 337, 346, 346, 363, 363, 363, 363, 389, 389, 391, 391, 391, 391, 401, 401, 419, 419, 427, 427, 427, 427], "M": [89, 102, 105, 106, 116, 117, 118, 122, 122, 132, 137, 138, 142, 144, 148, 149, 152, 152, 158, 161, 161, 163, 163, 165, 167, 167, 168, 170, 172, 172, 173, 175, 176, 180, 180, 183, 183, 184, 186, 186, 189, 190, 190, 195, 196, 196, 198, 202, 206, 206, 206, 208, 211, 211, 212, 212, 212, 220, 222, 222, 223, 224, 224, 225, 225, 228, 231, 231, 233, 234, 235, 235, 238, 238, 239, 239, 241, 241, 242, 242, 244, 245, 250, 252, 254, 255, 256, 256, 257, 263, 263, 264, 267, 267, 267, 270, 270, 270, 271, 272, 272, 273, 274, 275, 275, 275, 280, 282, 283, 284, 288, 288, 290, 291, 293, 293, 296, 297, 298, 299, 303, 304, 304, 304, 307, 308, 309, 311, 312, 314, 316, 324, 324, 328, 330, 333, 333, 334, 337, 337, 341, 343, 346, 349, 358, 360, 372, 374, 380, 383, 391, 392, 395, 399, 400, 402, 415, 418, 420, 423, 426, 427], "L": [106, 106, 106, 106, 110, 110, 115, 115, 129, 129, 139, 139, 144, 144, 146, 146, 156, 156, 159, 159, 161, 161, 164, 164, 168, 168, 171, 171, 172, 172, 176, 176, 180, 180, 181, 181, 182, 182, 183, 183, 186, 186, 192, 192, 196, 196, 198, 198, 200, 200, 209, 209, 210, 210, 216, 216, 218, 218, 223, 223, 224, 224, 224, 224, 228, 228, 228, 228, 233, 233, 233, 233, 234, 234, 240, 240, 243, 243, 245, 245, 250, 250, 252, 252, 253, 253, 254, 254, 258, 258, 266, 266, 268, 268, 268, 268, 269, 269, 271, 271, 272, 272, 277, 277, 278, 278, 281, 281, 282, 282, 283, 283, 290, 290, 292, 292, 293, 293, 298, 298, 303, 303, 303, 303, 311, 311, 311, 311, 315, 315, 319, 319, 325, 325, 328, 328, 335, 335, 337, 337, 342, 342, 349, 349, 364, 364, 366, 366, 388, 388, 390, 390, 395, 395, 400, 400, 418, 418, 421, 421, 427, 427]}, "dispersion_cm-1": {"(ζ, 0, 0)": {"ζ = 0": [0, 0, 0, 74, 74, 97, 99, 101, 101, 132, 136, 136, 146, 146, 146, 146, 154, 154, 163, 163, 164, 164, 166, 166, 167, 168, "…", 401, 414, 422, 426, 426, 427, 427], "ζ = 1/4*": [54, 58, 90, 93, 94, 103, 105, 107, 108, 138, 139, 143, 143, 145, 150, "…", 422, 423, 424, 426, 427], "ζ = 1/2": [89, 102, 105, 106, 116, 117, 118, 122, 122, 132, 137, 138, 142, 144, 148, "…", 418, 420, 423, 426, 427]}, "(ζ, ζ, 0)": {"ζ = 0": [0, 0, 0, 74, 74, 97, 99, 101, 101, 132, 136, 136, 146, 146, 146, 146, 154, 154, 163, 163, 164, 164, 166, 166, 167, 168, "…", 401, 414, 422, 426, 426, 427, 427], "ζ = 1/3*": [97, 110, 110, 111, 122, 122, 122, 128, 128, 129, 134, 134, 140, 148, 148, 149, 149, 150, 152, 152, 157, 157, 160, "…", 403, 416, 418, 418, 423, 426, 426], "ζ = 1/2": [89, 102, 105, 106, 116, 117, 118, 122, 122, 132, 137, 138, 142, 144, 148, "…", 418, 420, 423, 426, 427]}, "(0, 0, ζ)": {"ζ = 0": [0, 0, 0, 74, 74, 97, 99, 101, 101, 132, 136, 136, 146, 146, 146, 146, 154, 154, 163, 163, 164, 164, 166, 166, 167, 168, "…", 401, 414, 422, 426, 426, 427, 427], "ζ = 1/4*": [21, 21, 40, 62, 62, 97, 99, 110, 110, 112, 132, 132, 146, 146, 146, 146, 156, 156, 162, 162, 165, 165, 166, 166, 168, "…", 401, 401, 416, 421, 427, 427, 427, 427], "ζ = 1/2": [42, 42, 42, 42, 78, 78, 98, 98, 122, 122, 122, 122, 146, 146, 146, 146, 159, 159, 159, 159, 166, 166, 166, 166, 169, 169, 169, 169, 169, 169, 182, 182, 192, 192, 192, 192, 196, 196, 202, 202, 202, 202, 203, 203, 203, 203, 203, 203, "…", 389, 389, 391, 391, 391, 391, 401, 401, 419, 419, 427, 427, 427, 427]}}, "density_of_states": {"bin_width_cm-1": 25, "percent_of_modes": [0, 0, 1, 1, 3, 5, 9, 9, 10, 12, 13, 10, 8, 7, 2, 4, 3, 1]}, "mean_frequency_cm-1": 251, "mean_frequency_by_element_cm-1": {"V": 262, "Al": 249}, "debye_temperature_of_the_mean_frequency_K": 481, "widest_gap_cm-1": 11, "branch_groups": [{"branches": 144, "range_cm-1": [0, 349], "kinetic_energy_percent": {"Al": 85, "V": 15}}, {"branches": 4, "range_cm-1": [358, 374], "kinetic_energy_percent": {"Al": 93}}, {"branches": 8, "range_cm-1": [380, 403], "kinetic_energy_percent": {"Al": 86, "V": 14}}, {"branches": 6, "range_cm-1": [414, 427], "kinetic_energy_percent": {"Al": 79, "V": 21}}], "zero_point_energy_meV_per_atom": 46.6, "vibrational_free_energy_meV_per_atom": {"50 K": 47, "100 K": 45, "200 K": 35, "298 K": 15, "600 K": -85, "1000 K": -277}, "vibrational_entropy_J_per_K_mol_atoms": {"50 K": 0.7, "100 K": 4.7, "200 K": 15.0, "298 K": 23.2, "600 K": 39.5, "1000 K": 52.0}, "isochoric_heat_capacity_J_per_K_mol_atoms": {"50 K": 2.4, "100 K": 10.1, "200 K": 19.0, "298 K": 21.9, "600 K": 24.1, "1000 K": 24.6}, "isochoric_specific_heat_at_298_K_J_per_g_K": 0.718, "mean_on_site_force_constant_N_per_m": {"V": 223, "Al": 109}, "rms_displacement_along_one_axis_at_298_K_Å": {"V": 0.06, "Al": 0.084}, "rms_displacement_along_one_axis_at_0_K_Å": {"V": 0.038, "Al": 0.053}, "rms_displacement_by_axis_at_298_K_Å": {"V": {"c": 0.059, "perpendicular to c": 0.061}, "Al": {"c": 0.082, "perpendicular to c": 0.086}}}, "ground_state": {"method": "r²SCAN", "program": "dft", "energy_above_hull_meV_per_atom": 21, "magnetic_order": "none"}, "notes_on_the_results": {"notes": ["The zone's boundary is listed only where a wave doubles the cell. The softest mode there has 76% of its kinetic energy on Al and 24% on V, and moves the atoms mostly perpendicular to c."]}, "run_times": {"this_property": ["r²SCAN single point, 91 runs: from 32 s (54 atoms, 144 k-points) to 14 min (108 atoms, 128 k-points) on 16 vCPUs, summing to 9.4 h.", "phonopy, phonon spectrum and thermal properties from given force constants (54 atoms): 3 s on 4 vCPUs (AMD EPYC).", "phonopy, phonon density of states from given force constants (54 atoms): 2 s on 4 vCPUs (AMD EPYC).", "phonopy, phonon dispersion from given force constants (54 atoms): 2 s on 4 vCPUs (AMD EPYC).", "Together these used 150 vCPU-hours."]}}